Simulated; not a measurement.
{"formula": "HfNbMoAl", "space_group": "F-43m", "property": "relaxed structure and formation energy", "method": {"name": "r²SCAN", "program": "dft", "known_error": "On alloys and other crystals with few anions or none in our tests, it missed measured formation enthalpies by 0.05 eV per atom and volumes by 1.5% on average. Its competing phases and elements may have used any of our builds. Put on one zero, their energies agreed within 0.13 meV per atom in nine of ten, but about one magnetic run in fifty ended in another state."}, "notes": ["A learned potential took the relaxation's first steps, and DFT finished it. No distortion of lower symmetry was looked for, except any that an order of spins or orbitals brings, so the crystal may be unstable against one.", "The hull is built from a list of measured and predicted phases of these elements, in the same method. Most of those were relaxed by a learned potential and then loosely by DFT, which in a few left the potential's cell as it was.", "In our tests the cohesive energies of 22 transition metals missed by 0.4 eV per atom on average, and a compound carries its elements' errors in proportion.", "The states at the Fermi level are averaged over about 0.1 eV.", "Our list of phases has no other structure of this formula, so none was compared."], "structure": {"cell": {"a": 6.554}, "sites": [["Hf", "4a", 0, 0, 0], ["Nb", "4b", 0.5, 0.5, 0.5], ["Mo", "4c", 0.25, 0.25, 0.25], ["Al", "4d", 0.75, 0.75, 0.75]], "relaxed_in": "r²SCAN", "before_relaxation": {"source": "a calculated one from the Alexandria database", "space_group": "F-43m", "cell": {"a": 6.574}, "sites": [["Hf", "4a", 0, 0, 0], ["Nb", "4b", 0.5, 0.5, 0.5], ["Mo", "4c", 0.25, 0.25, 0.25], ["Al", "4d", 0.75, 0.75, 0.75]]}}, "values": {"formation_energy_eV_per_atom": -0.233, "energy_above_hull_meV_per_atom": 100, "cohesive_energy_eV_per_atom": 5.74, "band_gap_eV": 0.0, "states_at_fermi_level_per_eV_per_atom": 0.1, "unenhanced_sommerfeld_coefficient_mJ_per_K2_per_mol_of_atoms": 0.24, "density_g_per_cm3": 9.3, "volume_Å3_per_atom": 17.6, "magnetic_order": "none", "formation_energy_with_spin_orbit_eV_per_atom": -0.238, "band_gap_with_spin_orbit_eV": 0.0, "states_at_fermi_level_with_spin_orbit_per_eV_per_atom": null, "dimensions_of_bonding": 3, "is_polar": false, "nearest_neighbours_Å": {"Hf–Al": 2.84, "Hf–Mo": 2.84, "Nb–Mo": 2.84}, "neighbours": {"Hf": "4 Mo at 2.84 Å, 4 Al at 2.84 Å and 6 Nb at 3.28 Å", "Nb": "4 Mo at 2.84 Å, 4 Al at 2.84 Å and 6 Hf at 3.28 Å", "Mo": "4 Hf at 2.84 Å, 4 Nb at 2.84 Å and 6 Al at 3.28 Å", "Al": "4 Hf at 2.84 Å, 4 Nb at 2.84 Å and 6 Mo at 3.28 Å"}, "lowest_mixture_of_other_formulas": [{"formula": "Hf2Nb2Al3", "space_group": "P6/mmm", "share_of_atoms": 0.583, "formation_energy_eV_per_atom": -0.462, "structure_is_by_analogy": true}, {"formula": "HfMo2", "space_group": "Fd-3m", "share_of_atoms": 0.25, "formation_energy_eV_per_atom": -0.166, "structure_is_from": "the Materials Project"}, {"formula": "NbMo", "space_group": "Pm-3m", "share_of_atoms": 0.167, "formation_energy_eV_per_atom": -0.13, "structure_is_from": "OQMD"}], "energy_above_that_mixture_meV_per_atom": 100}, "notes_on_the_results": {"notes": ["The values with spin–orbit coupling rest on a further run, with no atom moved. All the others leave it out. The states vary steeply with energy near the Fermi level, so their average can be far from the density at that level itself.", "The formation energy is relative to hcp Hf, bcc Nb, bcc Mo and fcc Al.", "No lower state came from starting with parallel or opposed spins.", "It has no gap, as the valence and conduction bands overlap, by at least 0.33 eV.", "With spin–orbit coupling it has no gap, as the valence and conduction bands overlap by at least 0.30 eV. Without it there is none, as they overlap by at least 0.33 eV. The two overlaps come from different k-points, so a change in them needn't all be the coupling's."]}, "run_times": {"relaxation_and_ground_state": ["The learned potential PET-MAD, first guess at the structure, which DFT may not use (4 atoms): 9 s on 4 vCPUs (Intel Xeon).", "r²SCAN single point, 9 runs: from 5 s (4 atoms, 432 k-points, light settings) to 17 s (8 atoms, 256 k-points, spin-polarised, light settings) on 4 vCPUs (AMD EPYC), summing to 73 s.", "r²SCAN relaxation, 2 runs (4 atoms, 4 steps): 8 s (7×7×7 k-mesh) and 14 s (14×14×14 k-mesh) on 4 vCPUs (AMD EPYC).", "r²SCAN single point with band energies, 4 runs (4 atoms, 9×9×9 k-mesh): from 5 s (bands at 18 k-points) to 11 s (bands at 333 k-points) on 4 vCPUs (AMD EPYC), summing to 31 s.", "r²SCAN single point with density of states (4 atoms, 2,000 k-points): 11 s on 4 vCPUs (AMD EPYC).", "r²SCAN+SOC single point with density of states (4 atoms, 2,000 k-points): 11 s on 16 vCPUs (AMD EPYC).", "r²SCAN+SOC single point with band energies (4 atoms, 2,000 k-points, bands at 8 k-points): 18 s on 4 vCPUs (AMD EPYC).", "Together these used 14 vCPU-minutes."]}}